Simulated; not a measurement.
{"formula": "ScPtZnIn", "space_group": "F-43m", "property": "plasma frequency and Fermi velocity", "method": {"name": "r²SCAN", "program": "The DFT code and BoltzTraP2 26.3.1", "known_error": "In our tests on 28 metals, its plasma frequencies missed the measured ones by 13% in the median and were mostly too high, most of all in the magnets Fe and FeSn, at 1.7 and 2.6 times the measured."}, "notes": ["BoltzTraP2 interpolated the bands from 256 irreducible k-points. The sums over the Fermi surface are at 300 K, without spin–orbit coupling. The plasma frequency is Drude's, unscreened. All electrons are taken to have one mean free path λ, which isn't calculated. Correlations that make electrons heavier are left out."], "structure": {"cell": {"a": 6.547}, "sites": [["Sc", "4a", 0, 0, 0], ["Pt", "4c", 0.25, 0.25, 0.25], ["Zn", "4d", 0.75, 0.75, 0.75], ["In", "4b", 0.5, 0.5, 0.5]], "relaxed_in": "r²SCAN", "starting_structure": "a calculated one from the Alexandria database"}, "values": {"plasma_frequency_eV": 4.81, "rms_fermi_velocity_1e5_m_per_s": 6.14, "resistivity_times_mean_free_path_1e-16_ohm_m2": 13.7}, "ground_state": {"method": "r²SCAN", "program": "dft", "energy_above_hull_meV_per_atom": 71, "magnetic_order": "none"}, "notes_on_the_results": {"notes": ["On their own k-mesh, these sums have 0.41 states per eV and atom at the Fermi level."]}, "run_times": {"this_property": ["r²SCAN single point with band energies, 5 runs (4 atoms, 9×9×9 k-mesh): from 7 s (bands at 45 k-points) to 20 s (bands at 320 k-points) on 4 vCPUs (AMD EPYC), summing to 71 s.", "BoltzTraP2, band interpolation and Boltzmann transport, 3 runs (4 atoms, 4 bands): from 9 s (104 irreducible k-points) to 10 s (45 irreducible k-points) on 4 vCPUs (Intel Xeon), summing to 28 s.", "Together these used 6.6 vCPU-minutes."]}}